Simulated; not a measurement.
{"property": "charge levels of a point defect", "host": "bulk 2H-WS₂", "formula": "WS2", "space_group": "P6_3/mmc", "defect": "N on a site of S", "symbol": "N_S", "method": "The defects' values and the gaps are calculated by DFT, and not measured. The main ones are the hybrid HSE06's, with r²SCAN's beside them where those were obtained. The program is the DFT code, a plane-wave PAW code, at 420 eV, with one mean-value k-point in each supercell. In every functional the cell is held at the measured lattice, and the host's sites and the distances between them are r²SCAN's. At each charge r²SCAN relaxed many starts in the small cell (sites, bonds made or broken, spins and random moves), and the best of those in the main cell. HSE06 then relaxed the best few at the charges that might be stable, with further starts where a carrier might settle on one atom. Charged cells have Kumagai and Oba's correction (Phys. Rev. B 89, 195205), by our own code, with the static permittivity. Band edges are the perfect crystal's in the same functional, a hybrid's from a coarse mesh plus r²SCAN's change to a fine one, and they aren't shifted to the measured gap. As a check of the size, r²SCAN's lowest structures were relaxed again in the large cell. There is no spin–orbit coupling, dispersion term or vibrational energy. Each run's spin is collinear and fixed. Open shells with no net spin were tried only on dangling bonds in a covalent crystal, or where some moments had turned over by themselves. Holes on separate anions were mostly tried only with parallel spins, so their net spin is undecided.", "known_error": "Against 60 measured levels of pairs, most of them in Si and none a deep one in an oxide, this method's HSE06 missed by 0.09 eV on average and by at most 0.42, so close levels or spins may be in the wrong order, and 14 of the 60 came out metastable or at or beyond a band's edge. Against 18 measured binding energies HSE06 missed by 0.21 eV on average and by at most 0.74, nearly always binding too strongly. Other functionals' values weren't checked against measurements. Levels in wide-gap oxides and nitrides are probably less sure, since they move with the share of exact exchange. The large cell moved about 95% of r²SCAN's levels and bindings by 0.09 eV or less, though it tends to move a layered host's further. Searching 61 defects again, with three times the random moves, found a lower state in HSE06 for 5 of them, by 0.2 to 0.5 eV, and at 7 of 183 stable charges.", "definitions": "Each charge has the lowest sites, shape and spin that were found for it, so a level may join states on unlike sites. Levels are thermodynamic. Stable charges, structures and unlabelled values are HSE06's. A level at or just beyond an edge is of a localised state, and may lie inside the real gap, above all where HSE06's is too narrow. Another functional's values are for the same charges, from its own valence band, and may lie outside its own gap. They're left out where no such state was obtained in it, or its lowest isn't counted. A state isn't counted if a carrier has over 30% of its weight spread on the far half of the atoms, so shallow, hydrogen-like levels are missing, and such a donor or acceptor shows as charged across the gap. Nor is one in which the host breaks down at an extreme charge, by joining its anions with more holes than the parts bring or by further atoms leaving their sites, though most that have a milder charge's shape do count, as do most pairs with v_O at +2. Such states weren't searched in full. A state's energy is its cell's less the perfect cell's, with its electrons exchanged at the valence band's top and no reservoir for its atoms. Its nearest atoms are in Å from its middle. An atom's moment is the spin in its share of the cell, which can be a neighbour's dangling bond's. A small v is a vacancy.", "notes_with_values_in_HSE06_unless_they_name_another_method": [], "band_gap_eV": {"HSE06": 1.51, "r2SCAN": 1.09}, "stable_charges_in_HSE06": [0, -1], "charge_transition_levels": [{"transition": "(0/-1)", "above_valence_band_eV": {"HSE06": 0.22, "r2SCAN": 0.11, "r2SCAN_in_the_large_cell": 0.11}, "below_conduction_band_in_HSE06_eV": 1.29}], "states": [{"method": "HSE06", "charge": 0, "stable_for_fermi_levels_eV": [0.0, 0.22], "net_spin_μB": 1, "structure": "One N lies 0.58 Å from a 3-fold site of S, with 3 W at 2.00 to 2.01 Å. Its largest moments, in μB, are 0.19 on N.", "energy_eV": {"HSE06": 520.557}, "of_which_Kumagai_Oba_correction_eV": 0, "nearest_atoms": ["N 0.00 0.00 0.00", "W -1.50 0.86 -1.02", "W 0.00 -1.73 -1.02", "W 1.50 0.86 -1.02", "S 0.00 0.00 -2.70", "S 3.10 0.00 0.56", "S 1.55 2.69 0.56", "S -3.10 0.00 0.56", "S -1.55 -2.69 0.56", "S 1.55 -2.69 0.56", "S -1.55 2.69 0.56"]}, {"method": "HSE06", "charge": -1, "stable_for_fermi_levels_eV": [0.22, 1.51], "net_spin_μB": 0, "structure": "One N lies 0.54 Å from a 3-fold site of S, with 3 W at 2.02 Å.", "energy_eV": {"HSE06": 520.777}, "of_which_Kumagai_Oba_correction_eV": 0.205, "nearest_atoms": ["N 0.00 0.00 0.00", "W 1.49 0.86 -1.05", "W -1.49 0.86 -1.05", "W 0.00 -1.72 -1.05", "S 0.00 0.00 -2.73", "S 1.55 2.68 0.53", "S 3.09 0.01 0.53", "S -1.54 -2.68 0.53", "S -3.10 0.01 0.53", "S -1.56 2.68 0.53", "S 1.54 -2.69 0.53"]}], "search": {"charges_tried": [-3, -2, -1, 0, 1, 2, 3], "r2SCAN_relaxations_in_the_small_cell": 268, "r2SCAN_relaxations_in_the_main_cell": 8, "HSE06_relaxations": 3}, "host_crystal": {"lattice": "measured (Schutte et al., Journal of Solid State Chemistry, 1987, doi:10.1016/0022-4596(87)90057-0), with the atoms relaxed in r²SCAN", "primitive_cell_Å": ["3.1530 0.0000 0.0000", "-1.5765 2.7306 0.0000", "0.0000 0.0000 12.3230"], "atoms_Å": ["W 0.0000 1.8204 3.0808", "W 1.5765 0.9102 9.2423", "S 0.0000 1.8204 7.6779", "S 1.5765 0.9102 4.6451", "S 1.5765 0.9102 1.5164", "S 0.0000 1.8204 10.8066"], "static_permittivity_in_r2SCAN_xx_yy_zz": [13.4, 13.4, 5.8], "supercells": {"small": {"atoms": 72, "nearest_image_Å": 10.9}, "main": {"atoms": 120, "nearest_image_Å": 12.6, "matrix": [[0, -4, 0], [1, 0, 1], [-5, -3, 0]], "k_point": [0.23, 0.27, 0.25]}, "large": {"atoms": 240, "nearest_image_Å": 17.6}}}, "run_times": ["search of many r²SCAN relaxations, four at a time, in the small cell, 7 runs (72 atoms): 476 to 1,478 s each on 16 vCPUs (AMD EPYC).", "r²SCAN relaxation, in the main cell, 9 runs: 48 to 148 s each on 8 vCPUs (AMD EPYC).", "HSE06 band edges, in the primitive cell (6 atoms): 13 s on 32 vCPUs (AMD EPYC).", "r²SCAN band edges, in the primitive cell, 2 runs (6 atoms): 6 to 11 s each on 32 vCPUs (AMD EPYC).", "HSE06 relaxation, in the main cell, 4 runs: 6 to 11 s each on one H100.", "r²SCAN relaxation, in the large cell, 4 runs: 4 to 8 s each on one H100."]}